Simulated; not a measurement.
{"formula": "CsAgCl2", "space_group": "Cmcm", "property": "electric field gradients and quadrupole couplings", "method": {"name": "r²SCAN+rVV10", "program": "dft", "known_error": "In our tests on 74 crystals, 83 quadrupole couplings of various elements lay typically 10% from the measured ones, and within 25% four times in five, though small ones can be far off."}, "notes": ["The gradients are for atoms at rest. Vzz is the tensor's principal value of largest size. A coupling is the size of eQVzz/h, for the isotope's tabulated quadrupole moment Q (Stone, IAEA, INDC(NDS)-0833, 2021). A site's number counts its element's sites in the structure's order.", "The remaining notes are on the crystal's structure and ground state.", "r²SCAN+rVV10 puts Cu's and Ag's filled d levels too high, so such a compound's gap is typically 1 to 2 eV too narrow, and can close."], "values": {"sites": {"Cs": {"Vzz_1e21_V_per_m2": 1.51, "asymmetry": 0.5, "isotope": "133Cs", "quadrupole_coupling_size_MHz": 0.125, "highest_NQR_line_MHz": 0.026}, "Ag": {"Vzz_1e21_V_per_m2": -4.39, "asymmetry": 0.45}, "Cl1": {"Vzz_1e21_V_per_m2": 6.92, "asymmetry": 0.13, "Vzz_axis": "along b (towards a neighbouring Ag)", "isotope": "35Cl", "quadrupole_coupling_size_MHz": 13.7, "highest_NQR_line_MHz": 6.86}, "Cl2": {"Vzz_1e21_V_per_m2": 2.04, "asymmetry": 0.54, "Vzz_axis": "along a", "isotope": "35Cl", "quadrupole_coupling_size_MHz": 4.02, "highest_NQR_line_MHz": 2.11}}}, "structure": {"cell": {"a": 4.348, "b": 19.109, "c": 5.576}, "sites": [["Cs", "4c", 0, 0.0838, 0.25], ["Ag", "4c", 0, 0.3007, 0.25], ["Cl", "4c", 0, 0.4325, 0.25], ["Cl", "4c", 0, 0.724, 0.25]], "relaxed_in": "r²SCAN+rVV10", "starting_structure": "a measured one from the Crystallography Open Database"}, "ground_state": {"method": "r²SCAN+rVV10", "program": "dft", "energy_above_hull_meV_per_atom": 0, "magnetic_order": "none"}, "notes_on_the_results": {"notes": ["By Löwdin's projections, Cl1's p orbital along the axis of Vzz holds 1.79 electrons, and the two across it 1.85 each on average; Cl2's p orbital along the axis of Vzz holds 1.83 electrons, and the two across it 1.86 each on average. These counts move charge from anions to cations, so they compare only between sites with like neighbours, and to about 0.03 electron. In our tests an imbalance of under 0.2 electron followed the gradient poorly."]}, "run_times": {"this_property": ["r²SCAN+rVV10 single point with electric field gradients (8 atoms, 160 k-points): 10 s on 4 vCPUs (AMD EPYC).", "r²SCAN+rVV10 single point (8 atoms, 160 k-points): 15 s on 4 vCPUs (AMD EPYC).", "Together these used 1.7 vCPU-minutes."]}}